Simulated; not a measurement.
{"formula": "MgAm2VO6", "space_group": "C2/m", "property": "effective masses", "method": {"name": "r²SCAN+U without spin–orbit coupling or phonons, as the bare bands' conductivity masses, averaged over each edge's carriers at 300 K", "program": "The DFT code and BoltzTraP2 26.3.1"}, "notes": ["A carrier's mass is the harmonic mean over directions.", "The distance to the next band is the least at one k-point, among the states within 0.1 eV of the edge.", "A density-of-states mass is that of one band with both spins which would hold as many carriers.", "The moments are held in their order, which a real crystal may have lost at 300 K. Another order, even of nearly the same energy, can halve or double a heavy mass.", "These masses can depend strongly on the U, and with the same U two codes differed by a quarter in one of our tests. Real carriers in such a crystal may hop as small polarons, which are left out.", "In reality an actinide's 5f bands are much changed by spin–orbit coupling and by correlation, which are left out, so the figures for any edge that is made of them are only a rough guide.", "Coordinates of k are in the reciprocal axes of the conventional cell.", "The remaining notes are on the crystal's structure and ground state.", "Nearly all the compounds of Am from which the hull is built are copies of like elements' compounds, so a missing competing phase is likelier than usual.", "A partly filled 5f shell has several states in r²SCAN, and a calculation can end in one that is up to 0.1 eV per atom above the lowest, with another gap and another ranking of the magnetic orders. In our tests against measurement, r²SCAN bound trivalent americium too weakly, by about 0.8 eV for each Am atom, and tetravalent by 0.4. So it can make americium divalent where it really isn't.", "The ground state's moments on americium are the spins alone, without the orbital moments that spin–orbit coupling brings. In trivalent americium, the usual kind, the orbital moment cancels the spin, so americium may really have no moment.", "r²SCAN puts the filled 5f levels of americium too high and the empty ones too low, so the real gap may be much wider than r²SCAN's, as it was by 1.5 to 2 eV in our tests of three dioxides.", "With spin–orbit coupling a gap in r²SCAN+U is usually too narrow, so it needn't be nearer the real one than the gap without.", "r²SCAN+U can choose the wrong magnetic order, or give one to a crystal that really has none.", "With a U, an order of the d orbitals can distort a crystal far more than it really does."], "caution": "Some of these results are doubtful; see the notes after them.", "structure": {"cell": {"a": 9.395, "b": 5.471, "c": 5.568, "beta": 125.91}, "sites": [["Mg", "2a", 0, 0, 0], ["Am", "4i", 0.2504, 0, 0.7678], ["V", "2d", 0, 0.5, 0.5], ["O", "4i", 0.2632, 0, 0.3546], ["O", "8j", 0.0544, 0.2539, 0.7992]], "relaxed_in": "r²SCAN+U (U = 1 eV on V)", "starting_structure": "a guess, made by putting other elements into another crystal's structure, with its cell estimated from like compounds, by learned potentials and a fit to DFT's volumes"}, "values": {"electron_mass_mₑ": 4.6, "electron_masses_by_direction_mₑ": {"at 12° from the normal to the bc plane": 2.6, "along b": 6.8, "at 12° from c": 8.4}, "electron_density_of_states_mass_mₑ": 3.7, "effective_density_of_conduction_states_at_300_K_per_cm3": 1.8e+20, "conduction_bottom_at": "zone-boundary point k = (1, 0, 0)", "distance_to_the_next_conduction_band_of_its_spin_eV": 0.06, "distance_to_the_conduction_bottom_of_the_other_spin_eV": 1.5, "hole_mass_mₑ": 5.0, "hole_masses_by_direction_mₑ": {"at 25° from the normal to the ab plane": 3.2, "at 5° from [10−1]": 6.6, "along b": 7.5}, "hole_density_of_states_mass_mₑ": 5.2, "effective_density_of_valence_states_at_300_K_per_cm3": 3e+20, "valence_top_at": "Γ", "distance_to_the_next_valence_band_of_its_spin_eV": 0.02, "distance_to_the_valence_top_of_the_other_spin_eV": 2.01}, "ground_state": {"method": "r²SCAN+U", "program": "dft", "energy_above_hull_meV_per_atom": 35, "magnetic_order": "ferromagnetic", "kind_of_order_is_decided_in_this_method": false}, "notes_on_the_results": {"notes": ["Spin–orbit coupling, which is left out, takes much of r²SCAN+U's gap, so the real masses may be far from these, and even several times lighter.", "HSE06 puts the conduction bottom at zone-boundary point k = (0, 0, 0.5), so the electrons' masses may differ from these.", "HSE06 puts the valence top at zone-boundary point k = (0.5, 0.5, −0.5), so the holes' masses may differ from these.", "The gap of these bands, 0.10 eV, is well under HSE06's, 2.23, so their edges may be other states than the real ones, or have other shapes.", "The real crystal may be a metal, without these band edges.", "The remaining notes are on the crystal's structure and ground state.", "The crystal's relaxation began in space group R-3 with 10 atoms in the primitive cell, and didn't keep that symmetry.", "The magnetic order is undecided, since the lowest states are too close to rank with confidence.", "The gap depends on the order: in r²SCAN+U and on the same k-points, another state, with opposed spins and no net moment, has a gap that is 0.30 eV wider."], "on_the_method": {"known_error": "We have no test on magnets or on bands as narrow as its electrons' and holes', whose masses depend strongly on the functional and the U, and whose real carriers often hop as small polarons."}}, "run_times": {"this_property": ["r²SCAN+U single point with band energies, 4 runs (10 atoms, 392 k-points, spin-polarised): from 55 s (bands at 320 k-points) to 76 s (bands at 260 k-points) on 16 vCPUs, summing to 4.3 min.", "BoltzTraP2, band interpolation and Boltzmann transport (10 atoms, 7 bands, 526 irreducible k-points): 6 s on 4 vCPUs (AMD EPYC).", "Together these used 70 vCPU-minutes."]}}